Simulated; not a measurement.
{"formula": "NiWO4", "space_group": "P2_1/c", "property": "relaxed structure and formation energy", "method": {"name": "r²SCAN+U (U = 2.4 eV on Ni and 3 eV on W)", "program": "dft", "known_error": "On oxides and halides with a U in our tests, it missed measured formation enthalpies by 0.03 eV per atom and volumes by 1% on average. Its competing phases and elements may have used any of our builds. Put on one zero, their energies agreed within 0.13 meV per atom in nine of ten, but about one magnetic run in fifty ended in another state."}, "notes": ["A learned potential took the relaxation's first steps, and DFT finished it. No distortion of lower symmetry was looked for, except any that an order of spins or orbitals brings, so the crystal may be unstable against one.", "The values with spin–orbit coupling rest on a further run, with no atom moved and the spins started along c. All the others leave it out.", "The hull is built from a list of measured and predicted phases of these elements, in the same method. Most of those were relaxed by a learned potential and then loosely by DFT, which in a few left the potential's cell as it was.", "The energies of the metals with a U, and of O₂, F₂ and Cl₂, each have a shift that is fitted to measured formation enthalpies.", "A label such as O1 counts that element's sites, in the structure's order.", "The formation energy is relative to Ni's fitted energy, W's fitted energy and O₂'s fitted energy.", "Its gap is called direct or indirect in the zone of the magnetic cell, which is twice as large as the crystal's primitive cell and folds its bands.", "The formation energy isn't corrected for spin–orbit coupling.", "In our tests on oxides of divalent Mn or Ni, the gap in r²SCAN with a U was mostly too narrow, by up to 1.8 eV.", "r²SCAN+U can choose the wrong magnetic order, or give one to a crystal that really has none."], "values": {"formation_energy_eV_per_atom": -1.852, "energy_above_hull_meV_per_atom": 88, "band_gap_eV": 1.31, "gap_is_direct": false, "least_direct_gap_eV": 1.34, "density_g_per_cm3": 7.77, "volume_Å3_per_atom": 10.92, "magnetic_order": "antiferromagnetic", "kind_of_order_is_decided_in_this_method": true, "net_moment_μB_per_formula_unit": 0.0, "band_gap_with_spin_orbit_eV": 1.29, "dimensions_of_bonding": 3, "is_polar": false, "nearest_neighbours_Å": {"W–O": 1.85, "Ni–O": 2.03}, "neighbours": {"Ni": "6 O (2 at 2.03, 2 at 2.09 and 2 at 2.10 Å) [NiO₆ octahedron, angles 77 to 103°]", "W": "6 O (2 at 1.85, 2 at 1.93 and 2 at 1.97 Å) [WO₆ octahedron, angles 87 to 93°]", "O1": "1 W at 1.85 Å and 2 Ni at 2.03 and 2.10 Å", "O2": "2 W at 1.93 and 1.97 Å and 1 Ni at 2.09 Å"}, "shortest_distances_of_other_pairs_Å": {"Ni–W": 3.01, "Ni–Ni": 3.63, "W–W": 3.63}, "lowest_mixture_of_other_formulas": [{"formula": "WO3", "space_group": "Pbcn", "share_of_atoms": 0.667, "formation_energy_eV_per_atom": -2.2, "structure_is_from": "the Materials Project"}, {"formula": "NiO", "space_group": "Fm-3m", "share_of_atoms": 0.333, "formation_energy_eV_per_atom": -1.234, "structure_is_from": "the Materials Project"}], "energy_above_that_mixture_meV_per_atom": 26}, "measured": ["Measured on NiWO4 (wolframite, P2/c): band gap 2.97 eV.", "Measured on NiWO4 (monoclinic, P2/c): formation enthalpy -1128.8 kJ/mol (298 K).", "Measured on NiWO4 (P2/c): formation enthalpy -270.9 kcal/mol (298 K).", "Measured on NiWO4 (P2/c): smallest direct gap 3.0 eV (nanostructure, UV-Vis-NIR absorbance).", "Measured on NiWO4 (P2/c): volume 10.65 Å³/atom (diffraction)."], "structure": {"cell": {"a": 5.531, "b": 4.684, "c": 5.539, "beta": 114.06}, "sites": [["Ni", "2a", 0, 0, 0], ["W", "2d", 0.5, 0, 0.5], ["O", "4e", 0.1769, 0.1879, 0.3755], ["O", "4e", 0.3634, 0.7121, 0.6727]], "relaxed_in": "r²SCAN+U (U = 2.4 eV on Ni and 3 eV on W)", "before_relaxation": {"source": "a calculated one from the Alexandria database", "space_group": "P2_1/c", "cell": {"a": 5.62, "b": 4.76, "c": 5.619, "beta": 114.08}, "sites": [["Ni", "2a", 0, 0, 0], ["W", "2d", 0.5, 0, 0.5], ["O", "4e", 0.1758, 0.1869, 0.3738], ["O", "4e", 0.3622, 0.711, 0.671]]}}, "notes_on_the_results": {"notes": ["Through its 6 O, Ni shares edges with 2 W, and corners with 4 Ni (Ni–O–Ni 123°) and 4 W. Through its 6 O, W shares edges with 2 Ni, and corners with 4 Ni and 4 W (W–O–W 137°).", "The crystal lies 88 meV per atom above another structure of this formula, a measured one (COD 8103678) in space group P2/c. That structure has a formation energy of −1.940 eV per atom and 10.7 Å³ per atom, and is listed with 12 atoms in its primitive cell. On its own mesh of k-points, that structure's gap is 3.2 eV in r²SCAN+U (a full calculation may find another magnetic order, and a gap that differs by about 1 eV).", "Occupations of the d shells' natural orbitals, out of 1 for each spin, with U = 2.4 eV on Ni and 3 eV on W: Ni, majority 1.00 × 2, 0.99 × 3 and minority 1.00, 0.99 × 2, 0.14, 0.13; W, 0.40, 0.38, 0.37, 0.32, 0.30 in both spins."]}, "run_times": {"relaxation_and_ground_state": ["The learned potential PET-OMat, first guess at the structure, which DFT may not use (12 atoms): 8 s on 4 vCPUs (Intel Xeon).", "r²SCAN+U single point, 10 runs: from 10 s (12 atoms, 64 k-points, spin-polarised, light settings) to 42 s (24 atoms, 32 k-points, spin-polarised, light settings) on 4 vCPUs (AMD EPYC), summing to 4.0 min.", "r²SCAN+U single point, 5 runs (spin-polarised): from 10 s (24 atoms, 32 k-points, light settings) to 20 s (24 atoms, 144 k-points) on 16 vCPUs (AMD EPYC), summing to 72 s.", "r²SCAN+U relaxation (12 atoms, 150 k-points, spin-polarised, 6 steps): 15 s on 16 vCPUs (AMD EPYC).", "r²SCAN+U single point with band energies, 3 runs (24 atoms, spin-polarised): from 12 s (24 k-points, bands at 14 k-points) to 33 s (144 k-points, bands at 65 k-points) on 16 vCPUs (AMD EPYC), summing to 70 s.", "r²SCAN+U+SOC single point with band energies (24 atoms, 24 k-points, bands at 14 k-points): 2.6 min on 16 vCPUs (AMD EPYC).", "Together these used 1.7 vCPU-hours."]}}